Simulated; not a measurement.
{"defect": "Mo in place of Al", "place": "0.6 Å into the amorphous In₃GaZn₂O₈ from interface 1, amorphous In₃GaZn₂O₈ under amorphous Al₂O₃", "stack": "amorphous Al₂O₃ on amorphous In₃GaZn₂O₈", "series": ["an impurity on one Al site of amorphous Al₂O₃ (at atom Al179) in a stack of amorphous Al₂O₃ on amorphous In₃GaZn₂O₈, by its element"], "model": "The clean cell has 270 atoms and is 11.0 × 11.0 Å in the plane. It repeats 15 Å of amorphous In₃GaZn₂O₈ and 12 Å of amorphous Al₂O₃, with no vacuum. The periodic stack has 15 Å of amorphous In₃GaZn₂O₈ and 12 Å of amorphous Al₂O₃, with two abrupt interfaces and no hydrogen. Both glasses were melted and quenched together, with walls to keep their cations from mixing, on the learned potential NEP89, and then annealed on the learned potential PET-MAD, while a restraint kept the layers from polarising along the normal. This one was chosen from 8 that r²SCAN relaxed, by their energies, gaps, built-in fields and odd coordinations. It was quenched as InGaZnO₄, and In then replaced half of the Ga, evenly in depth and on the sites with more neighbours. r²SCAN aged it by keeping whichever of 882 local disturbances lowered it, and relaxed its atoms and its period at a fixed area. The glass rearranged on that replacement, with atoms moving by up to 2.1 Å, so a site may have other neighbours than in the InGaZnO₄ stack. It is one model of many possible local structures.", "method": "Plane-wave PAW DFT in our DFT code, with waves that fade out about a cutoff of 510 eV and end at 561, the one k-point (¼, ¼, ¼) and 0.01 eV of Gaussian smearing. The meta-GGA r²SCAN and the screened hybrid HSE06 each relaxed all the atoms, at a fixed lattice. The learned potential PET-MAD, which knows no charge, relaxed 40 starts near this site and proposed 6 forms. Rough neutral single points, and then the relaxed states' orbitals, suggested which charges could be stable with the Fermi level between about -0.1 and 3.9 eV on HSE06's scale below. No charge past ±4 was tried, nor past ±2 in a cell that differs from the clean one only by an O atom or an added H. r²SCAN relaxed the likeliest forms, and some that were built by rule, with the charge +3, +2, +1, 0, −1, −2 or −3. In each charge that it held, it also relaxed any new form among the lowest two that another learned potential found from those forms and 32 or more distortions. That search had two rounds, whose starts and forms are counted together, repeats included. The second had more and other distortions, and handed up to twice as many forms to r²SCAN. In the end, in the model of the images, one Gaussian and its dipole were replaced, unless that gave a lower energy, by three Gaussian charges of either sign, at the defect's centre and 4 Å above and below it, which add up to its own and are fitted to the far atoms' potential. The forms were then ranked again. HSE06 relaxed the lowest of them and further starts, with the charge +3, +2, +1 or 0. Each charge's lowest state was then solved again, in every functional, with a free spin and a search for lower electronic states. A charge counts only if it stays at the defect. Its periodic images are removed by this study's own solution of Komsa and Pasquarello's model, with a Gaussian charge and a fitted dipole between layers of calculated permittivity, lined up at the far atoms. As a check, HSE06 relaxed each state again in a cell of twice the area, without that search. A layer's band edges are calculated apart, in the same functional on a k-mesh, and lined up by the potential at its inner atoms. They are the bulk material's, and lack a thin layer's confinement, though a monolayer's are those of the lone sheet. A crystal's have r²SCAN's shift from spin–orbit coupling, which nothing else has, and a glass's lie in the tails of its bands. No energy has vibrations or temperature.", "known_errors": "Against 10 measured levels of dangling bonds at Si and SiC under SiO₂, HSE06 was 0.58 eV off on average (28% of the gap). That failed our check, as it did no better between like cases than predicting no change. On Si its +1/0 levels were on average 0.31 eV too low (28%), and its 0/−1 levels 0.13 eV too high (12%). On SiC those of a C adatom over a second-layer C, which may not be the measured centre, were 2.01 eV too high (62%). Against 46 measured levels of main-group defects in bulk crystals, placed in the middle of such stacks' channels, HSE06 gave a value for 43, and was 0.13 eV off on average (7% of the gap). That missed our marks, but beat predicting no change between like cases. Against 24 measured levels of transition metals placed likewise, HSE06 was 0.18 eV off on average (13% of the gap). That passed our check. Against 9 measured levels in insulators, which are less surely assigned, HSE06 gave a value for 7, and was 0.54 eV off on average (8% of the insulator's calculated gap), mostly too low. That missed our marks, but beat predicting no change between like cases. Against 36 measured valence offsets at insulators, HSE06 was 0.73 eV off on average (36% of their size), mostly too low. That missed our marks, but beat predicting no change between like cases. HSE06's isotropic hyperfine couplings were a median of 22% from 9 measured ones. That missed our marks, but beat predicting no change between like cases. A 4×4 k-mesh moved r²SCAN's formation energies of seven defects by up to 0.03 eV (about 1%) in a stack on Si that is 12 Å wide, and a Si vacancy's by 0.18 eV (about 5%) in one of 11 Å. The search for forms had one round unless the method says two, and it can miss a lower one, above all in a glass. After one round, a harder search put some charge over 0.1 eV lower in r²SCAN in 18 of 70 random defects, by 0.55 eV on average (19% of those formation energies) and up to 1.3. After two, a third round did so in 8 of 50 others, by 0.47 eV on average (23% of those formation energies) and up to 1.0. A state with fewer than two unpaired electrons had our DFT code's light search for lower electronic states, and its standard one lowered none of 180 such states. In 139 defects, VASP's r²SCAN levels on the same structures differed by 0.02 eV on average (0.8% of the first layer's HSE06 gap).", "notes": ["In HSE06's charge +3 and +2 the atoms that have moved or rebonded reach nearly or right across the cell, so that form may need its own periodic images. ", "A level within about 1 eV of an edge of amorphous In₃GaZn₂O₈ may be that of a carrier which the glass traps by itself, beside the defect.", "In HSE06 the valence band of amorphous Al₂O₃ reaches into the gap of amorphous In₃GaZn₂O₈, to 0.17 eV, so a level or a Fermi level under that lies in that band.", "At a level outside the gap of amorphous In₃GaZn₂O₈, one of the two charges would in time give its carrier to those bands. It stays at the defect here, since this thin cell's gap is wider or its own atoms hold it."], "conventions": "Edges, levels and orbitals count from each functional's own valence edge of amorphous In₃GaZn₂O₈, where that layer comes nearest to the defect. A formation energy has the Fermi level there, and exchanges atoms with bcc Mo and fcc Al. A solid element has its r²SCAN structure, a dense k-mesh, and no spin unless it's Cr, Mn, Fe, Co or Ni. A hybrid's energy for a metal is a doubtful zero, as the program often warned there of an unstable state, and its search lowered Co and Ni by 0.1 to 0.3 eV an atom. Atoms keep their numbers in the clean stack. The near atoms' places count from the defect's centre, with z across the layers. Each is at its periodic image nearest that, so a bond may cross the cell's edge. An IAO charge is an atom's charge in our DFT code's intrinsic atomic orbitals. A distortion includes any shift of whole layers against each other, which so small a cell can exaggerate.", "the_site_in_the_clean_stack_in_HSE06": {"atoms": [{"atom": "Al179", "bonds_angstrom": ["O 1.762", "O 1.816", "O 1.844", "O 1.869", "O 2.092"], "iao_charge": 1.27}]}, "band_edges_eV": {"HSE06": {"amorphous In₃GaZn₂O₈": {"valence": 0.0, "conduction": 2.26}, "amorphous Al₂O₃": {"valence": 0.17, "conduction": 5.61}}, "HISS": {"amorphous In₃GaZn₂O₈": {"valence": 0.0, "conduction": 3.19}, "amorphous Al₂O₃": {"valence": 0.08, "conduction": 6.59}}, "TASK": {"amorphous In₃GaZn₂O₈": {"valence": 0.0, "conduction": 2.07}, "amorphous Al₂O₃": {"valence": 0.05, "conduction": 6.17}}, "r²SCAN": {"amorphous In₃GaZn₂O₈": {"valence": 0.0, "conduction": 1.18}, "amorphous Al₂O₃": {"valence": 0.16, "conduction": 4.53}}}, "lowest held charges as the Fermi level rises through the gap of amorphous In₃GaZn₂O₈": {"HSE06": ["+3", "+2"], "HISS": ["+3", "+2"], "TASK": ["+3", "+2"], "r²SCAN": ["+3", "+2"]}, "charge_transition_levels": [{"charges": "+3/+2", "eV": {"HSE06": 1.44, "HISS": 1.7, "TASK": 0.8, "r²SCAN": 0.73}, "against amorphous In₃GaZn₂O₈": {"in the gap": ["HSE06", "HISS", "TASK", "r²SCAN"]}, "in_HSE06": {"both_charges_can_be_the_lowest": true, "mass_weighted_distortion_angstrom_root_u": 6.3, "note": "The two charges differ in their bonds, so the distortion and any relaxation energy include that rebonding, which may have a barrier.", "from the edges of amorphous In₃GaZn₂O₈, eV": {"over_valence": 1.44, "under_conduction": 0.82}, "from the edges of amorphous Al₂O₃, eV": {"over_valence": 1.27, "under_conduction": 4.17}, "at the fixed atoms of charge +3": {"vertical_level_eV": 2.73, "relaxation_energy_eV": 1.29}, "at the fixed atoms of charge +2": {"vertical_level_eV": -0.02, "relaxation_energy_eV": 1.46}}}, {"charges": "+2/+1", "eV": {"HSE06": 3.03, "HISS": 3.33, "TASK": 2.41}, "against amorphous In₃GaZn₂O₈": {"over the conduction edge": ["HSE06", "HISS", "TASK"]}, "in_HSE06": {"both_charges_can_be_the_lowest": true, "mass_weighted_distortion_angstrom_root_u": 9.8, "note": "The two charges differ in their bonds, so the distortion and any relaxation energy include that rebonding, which may have a barrier.", "from the edges of amorphous In₃GaZn₂O₈, eV": {"over_valence": 3.03, "under_conduction": -0.76}, "from the edges of amorphous Al₂O₃, eV": {"over_valence": 2.86, "under_conduction": 2.58}, "at the fixed atoms of charge +1": {"vertical_level_eV": 1.79, "relaxation_energy_eV": 1.23}}}], "U = E(q+1) + E(q−1) − 2E(q), in eV, by q": {"+2": {"HSE06": 1.59, "HISS": 1.63, "TASK": 1.61}}, "charge_states": [{"charge": "+3", "formation_energy_eV": {"HSE06": -3.28, "HISS": -4.5, "r²SCAN": -0.69}, "in_HSE06": {"net_spin_moment_mu_B": 0, "atoms": [{"atom": "Mo271", "bonds_angstrom": {"O112": 1.699, "O216": 1.762, "O106": 1.887, "O62": 1.953, "O134": 2.0}, "iao_charge": 1.94}, {"atom": "Ga11", "bonds_angstrom": {"O193": 1.791, "O264": 1.837, "O101": 1.866, "O106": 1.918}, "bond_angles_degrees": [84.5, 100.6, 106.7, 108.6, 110.8, 139.8], "iao_charge": 1.13, "iao_charge_in_the_clean_stack": 1.11}, {"atom": "O216", "bonds_angstrom": {"Mo271": 1.762, "Zn47": 2.105}, "bond_angles_degrees": [168.0], "iao_charge": -0.72, "iao_charge_in_the_clean_stack": -1.0}, {"atom": "In31", "bonds_angstrom": {"O130": 1.981, "O70": 2.047, "O218": 2.154, "O117": 2.191, "O206": 2.362}, "iao_charge": 1.24, "iao_charge_in_the_clean_stack": 1.25}, {"atom": "O112", "bonds_angstrom": {"Mo271": 1.699}, "iao_charge": -0.59, "iao_charge_in_the_clean_stack": -1.02}, {"atom": "Zn44", "bonds_angstrom": {"O193": 1.914, "O138": 1.93, "O104": 2.024, "O74": 2.049}, "bond_angles_degrees": [90.7, 93.0, 101.3, 110.8, 111.4, 139.1], "iao_charge": 1.52, "iao_charge_in_the_clean_stack": 1.52}, {"atom": "O264", "bonds_angstrom": {"Ga11": 1.837, "Al178": 1.899, "In14": 2.038}, "bond_angles_degrees": [92.9, 122.0, 144.8], "iao_charge": -0.85, "iao_charge_in_the_clean_stack": -1.0}, {"atom": "Zn59", "bonds_angstrom": {"O84": 1.923, "O241": 1.989, "O266": 2.053, "O138": 2.185}, "bond_angles_degrees": [76.4, 81.2, 83.5, 114.9, 116.8, 156.0], "iao_charge": 1.53, "iao_charge_in_the_clean_stack": 1.52}], "new_bonds_angstrom": {"Ga11–O264": 1.84, "In31–O218": 2.15, "Zn44–O104": 2.02, "Zn59–O138": 2.18, "O62–Mo271": 1.95, "O73–Al151": 1.93, "O106–Mo271": 1.89, "O112–Mo271": 1.7, "O115–Al182": 1.87, "O134–Al171": 2.15, "O134–Mo271": 2.0, "Al178–O199": 1.93, "O216–Mo271": 1.76}, "broken_bonds_angstrom": {"Ga11–O216": 2.84, "In31–O112": 3.07, "Zn44–O264": 3.11, "Zn59–O112": 2.31, "O134–Al182": 2.8, "Al141–O219": 2.43, "Al150–O199": 3.01, "Al151–O233": 2.55}, "largest_move_of_a_host_atom_angstrom": {"within 5 Å": 0.84, "beyond": 0.69}, "localised_orbitals": [{"eV": 2.36, "spin": "both", "filling": 0.0, "share_on_the_near_atoms": 0.92, "largest_shares": {"Mo271": 0.56, "O216": 0.16}}, {"eV": 3.4, "spin": "both", "filling": 0.0, "share_on_the_near_atoms": 0.65, "largest_shares": {"Mo271": 0.37, "O112": 0.11}}, {"eV": 3.5, "spin": "both", "filling": 0.0, "share_on_the_near_atoms": 0.78, "largest_shares": {"Mo271": 0.45, "O112": 0.15}}], "included_correction_for_periodic_images_eV": 0.82, "near_atoms_angstrom": {"Mo271": [-0.04, -0.11, 0.32], "O112": [0.29, 0.49, -1.24], "O216": [-1.8, -0.19, 0.31], "O106": [0.08, -2.0, 0.33], "O62": [-0.22, 1.45, 1.47], "O134": [1.78, -0.14, 1.13], "Zn59": [0.02, 2.68, -1.88], "Al149": [3.33, -0.12, 0.19], "Ga11": [-1.54, -3.02, 0.29], "O130": [3.06, -0.23, -1.54], "Al192": [-1.86, 1.59, 2.42], "Al182": [1.14, 2.28, 2.4], "O84": [1.03, 3.44, -0.43], "In31": [2.09, -1.71, -2.41], "O215": [-1.82, -0.07, 3.2], "In25": [1.74, -3.2, 1.26], "Zn47": [-3.88, 0.13, 0.43], "O117": [2.57, -2.95, -0.67], "O101": [-2.24, -2.63, 1.98], "O266": [-1.68, 2.24, -2.96], "O193": [-2.09, -3.27, -1.39], "O70": [0.44, -2.64, -3.19], "In14": [-0.53, 4.44, 0.62], "O138": [-1.42, 4.2, -1.23], "O241": [0.83, 2.93, -3.68], "O206": [1.91, -0.49, -4.43], "O264": [-1.15, -4.66, 1.03], "Al178": [-1.31, -4.01, 2.8], "O218": [3.26, -2.99, -3.69], "Zn44": [-2.03, -5.11, -1.92], "O104": [-1.6, -5.3, -3.89], "O74": [-3.93, 5.14, -2.15]}}}, {"charge": "+2", "formation_energy_eV": {"HSE06": -1.83, "HISS": -2.8, "r²SCAN": 0.04}, "in_HSE06": {"net_spin_moment_mu_B": 1, "atoms": [{"atom": "Mo271", "bonds_angstrom": {"O112": 1.71, "O216": 1.908, "O106": 1.921, "O62": 1.945, "O134": 2.111}, "iao_charge": 1.77}, {"atom": "In31", "bonds_angstrom": {"O130": 1.981, "O70": 2.044, "O117": 2.162, "O218": 2.169, "O206": 2.414}, "iao_charge": 1.23, "iao_charge_in_the_clean_stack": 1.25}, {"atom": "O112", "bonds_angstrom": {"Mo271": 1.71, "Zn59": 2.161}, "bond_angles_degrees": [122.3], "iao_charge": -0.66, "iao_charge_in_the_clean_stack": -1.02}, {"atom": "Zn44", "bonds_angstrom": {"O193": 1.89, "O138": 1.927, "O74": 2.077, "O104": 2.085}, "bond_angles_degrees": [89.9, 90.2, 100.0, 109.1, 109.5, 144.4], "iao_charge": 1.51, "iao_charge_in_the_clean_stack": 1.52}, {"atom": "O264", "bonds_angstrom": {"Al178": 1.881, "Ga11": 1.965, "In14": 2.062}, "bond_angles_degrees": [92.0, 114.9, 153.0], "iao_charge": -0.87, "iao_charge_in_the_clean_stack": -1.0}, {"atom": "Al141", "bonds_angstrom": {"O111": 1.807, "O233": 1.819, "O211": 1.824, "O108": 1.876, "O139": 2.253}, "iao_charge": 1.31, "iao_charge_in_the_clean_stack": 1.3}, {"atom": "O219", "bonds_angstrom": {"Al159": 1.836, "Al145": 1.859, "Al150": 1.87}, "bond_angles_degrees": [96.2, 113.6, 135.8], "iao_charge": -0.88, "iao_charge_in_the_clean_stack": -0.88}, {"atom": "Al150", "bonds_angstrom": {"O234": 1.791, "O270": 1.796, "O233": 1.837, "O236": 1.863, "O219": 1.87}, "iao_charge": 1.31, "iao_charge_in_the_clean_stack": 1.28}], "new_bonds_angstrom": {"Ga11–O264": 1.96, "In31–O218": 2.17, "Zn44–O104": 2.08, "Zn59–O138": 2.21, "O62–Mo271": 1.95, "O73–Al151": 1.94, "O106–Mo271": 1.92, "O112–Mo271": 1.71, "O115–Al182": 2.24, "O134–Mo271": 2.11, "Al178–O199": 2.02, "O216–Mo271": 1.91}, "broken_bonds_angstrom": {"In31–O112": 3.15, "Zn44–O264": 2.94, "Al141–O219": 2.36, "Al150–O199": 2.89, "Al151–O233": 2.59}, "largest_move_of_a_host_atom_angstrom": {"within 5 Å": 0.63, "beyond": 0.62}, "hirshfeld_spins": {"Mo271": 0.82}, "hyperfine_couplings_MHz": [{"atom": "Ga11", "isotope": "Ga-69", "isotropic": 237.6, "principal_values": [231.3, 232.2, 249.5]}, {"atom": "Mo271", "isotope": "Mo-95", "isotropic": 94.8, "principal_values": [55.8, 64.1, 164.5]}, {"atom": "O216", "isotope": "O-17", "isotropic": -0.9, "principal_values": [-20.0, 7.8, 9.6]}, {"atom": "O106", "isotope": "O-17", "isotropic": -2.6, "principal_values": [-11.9, 1.5, 2.5]}], "localised_orbitals": [{"eV": 0.5, "spin": "up", "filling": 1.0, "share_on_the_near_atoms": 0.92, "largest_shares": {"Mo271": 0.59, "O216": 0.12}}, {"eV": 3.8, "spin": "down", "filling": 0.0, "share_on_the_near_atoms": 0.82, "largest_shares": {"Mo271": 0.56}}, {"eV": 4.01, "spin": "up", "filling": 0.0, "share_on_the_near_atoms": 0.65, "largest_shares": {"Mo271": 0.38, "O112": 0.13}}, {"eV": 4.38, "spin": "down", "filling": 0.0, "share_on_the_near_atoms": 0.69, "largest_shares": {"Mo271": 0.43, "O112": 0.12}}], "included_correction_for_periodic_images_eV": 0.33, "near_atoms_angstrom": {"Mo271": [-0.09, -0.09, 0.17], "O112": [0.1, 0.52, -1.42], "O62": [-0.39, 1.39, 1.39], "O106": [0.2, -1.98, 0.35], "O216": [-1.9, -0.68, 0.22], "O134": [1.8, 0.32, 1.02], "Al182": [1.31, 1.93, 1.98], "Ga11": [-1.57, -2.76, 0.3], "Zn59": [0.02, 2.63, -1.86], "Al149": [3.32, -0.02, 0.14], "O130": [3.03, -0.19, -1.58], "Al192": [-1.89, 1.59, 2.44], "O84": [1.04, 3.4, -0.42], "In31": [2.08, -1.73, -2.38], "O215": [-1.86, -0.08, 3.22], "Zn47": [-3.76, 0.01, 0.4], "In25": [1.69, -3.25, 1.24], "O117": [2.58, -3.0, -0.7], "O193": [-2.09, -3.24, -1.39], "O70": [0.44, -2.64, -3.21], "In14": [-0.51, 4.49, 0.65], "O138": [-1.4, 4.2, -1.21], "O264": [-1.12, -4.56, 0.94], "O206": [1.9, -0.48, -4.44], "Al178": [-1.31, -4.04, 2.74], "Zn44": [-1.98, -5.07, -1.83], "O218": [3.25, -2.99, -3.7], "O104": [-1.58, -5.27, -3.87], "O270": [-0.74, 4.18, 5.23], "O74": [-3.89, 5.18, -2.14], "Al145": [-2.49, -2.74, 5.83], "O219": [-1.81, -3.92, 7.1], "O211": [-4.22, -3.46, 6.36], "Al150": [-1.3, 5.43, 6.39], "O233": [-3.08, 5.1, 6.06], "Al159": [-1.03, -2.64, 8.16], "O234": [0.36, -5.21, 6.95], "O236": [-1.43, 4.46, 7.98], "Al141": [-3.92, -4.95, 7.36], "O139": [-4.05, 4.13, 8.54], "O111": [5.36, -5.49, 7.43], "O108": [-3.58, -4.35, 9.11]}}, "higher_forms_without_the_electronic_search": {"r²SCAN": [{"eV_higher": 0.03, "net_spin_moment_mu_B": 1, "new_bonds_angstrom": {"Ga11–O264": 2.05, "In31–O218": 2.16, "Zn44–O104": 2.1, "Zn59–O138": 2.21, "O62–Mo271": 1.96, "O106–Mo271": 1.93, "O112–Mo271": 1.73, "O134–Mo271": 2.09, "O216–Mo271": 1.93}, "broken_bonds_angstrom": {"In31–O112": 3.06, "Zn44–O264": 2.69}}]}}, {"charge": "+1", "formation_energy_eV": {"HSE06": 1.19, "HISS": 0.52}, "in_HSE06": {"net_spin_moment_mu_B": 0, "atoms": [{"atom": "Mo271", "bonds_angstrom": {"O112": 1.718, "O106": 1.995, "O62": 2.02, "O216": 2.026, "O134": 2.14}, "iao_charge": 1.44}, {"atom": "In31", "bonds_angstrom": {"O130": 1.981, "O70": 2.043, "O117": 2.162, "O218": 2.205, "O206": 2.415}, "iao_charge": 1.23, "iao_charge_in_the_clean_stack": 1.25}, {"atom": "O112", "bonds_angstrom": {"Mo271": 1.718, "Zn59": 2.064}, "bond_angles_degrees": [117.4], "iao_charge": -0.7, "iao_charge_in_the_clean_stack": -1.02}, {"atom": "Al151", "bonds_angstrom": {"O217": 1.796, "O236": 1.796, "O139": 1.86, "O125": 1.922, "O73": 1.959}, "iao_charge": 1.32, "iao_charge_in_the_clean_stack": 1.32}, {"atom": "O233", "bonds_angstrom": {"Al147": 1.773, "Al141": 1.833, "Al150": 1.857}, "bond_angles_degrees": [101.1, 111.4, 132.2], "iao_charge": -0.88, "iao_charge_in_the_clean_stack": -0.84}], "new_bonds_angstrom": {"In31–O218": 2.2, "Zn59–O138": 2.15, "O62–Mo271": 2.02, "O73–Al151": 1.96, "O106–Mo271": 1.99, "O112–Mo271": 1.72, "O134–Mo271": 2.14, "O216–Mo271": 2.03}, "broken_bonds_angstrom": {"In31–O112": 3.01, "Al151–O233": 2.7}, "largest_move_of_a_host_atom_angstrom": {"within 5 Å": 0.57, "beyond": 0.6}, "localised_orbitals": [{"eV": 2.25, "spin": "both", "filling": 1.0, "share_on_the_near_atoms": 0.96, "largest_shares": {"Mo271": 0.7}}, {"eV": 5.2, "spin": "both", "filling": 0.0, "share_on_the_near_atoms": 0.4, "largest_shares": {"Mo271": 0.23, "O112": 0.06}}], "included_correction_for_periodic_images_eV": 0.07, "near_atoms_angstrom": {"Mo271": [0.0, 0.0, 0.0], "O112": [0.17, 0.56, -1.62], "O106": [0.13, -1.97, 0.28], "O62": [-0.29, 1.45, 1.38], "O216": [-1.95, -0.53, 0.16], "O134": [1.88, 0.25, 0.99], "Ga11": [-1.69, -2.39, 0.13], "Al182": [1.41, 1.71, 1.96], "Zn59": [0.07, 2.6, -1.93], "Al149": [3.38, -0.07, 0.1], "Al192": [-1.81, 1.55, 2.4], "O130": [3.12, -0.23, -1.61], "In31": [2.02, -1.7, -2.36], "O84": [1.16, 3.37, -0.51], "O215": [-1.82, -0.14, 3.17], "In25": [1.6, -3.22, 1.17], "Zn47": [-3.77, 0.14, 0.37], "O117": [2.58, -2.99, -0.71], "O70": [0.44, -2.66, -3.22], "O206": [1.9, -0.47, -4.43], "O218": [3.24, -2.96, -3.69], "O217": [-1.57, 2.03, 6.86], "Al147": [-3.47, 5.12, 4.28], "O125": [-4.06, 2.45, 6.64], "Al150": [-1.27, -5.32, 6.24], "O233": [-3.05, 5.23, 6.0], "Al151": [-2.65, 3.19, 7.72], "O236": [-1.43, 4.5, 7.92], "Al141": [-3.83, -4.88, 7.4], "O73": [-2.48, 2.43, 9.52], "O139": [-4.03, 4.11, 8.55]}}, "change of HSE06's formation energy in a cell of twice the area, eV": 0.01}], "to_add_to_HSE06's_formation_energies_eV": {"with Al from amorphous Al₂O₃ that is in equilibrium with the element O": -7.49}, "charges_tried_and_not_held": {"HSE06": {"0": "an electron lay in the stack's own empty states, wholly or in part"}, "r²SCAN": {"+1": "an electron lay in the stack's own empty states, wholly or in part", "0": "an electron lay in the stack's own empty states, wholly or in part", "−1": "an electron lay in the stack's own empty states, wholly or in part", "−2": "an electron lay in the stack's own empty states, wholly or in part", "−3": "an electron lay in the stack's own empty states, wholly or in part"}}, "agreement_of_the_functionals": {"formation_energies_of_one_sign": "2 of 3"}, "run_times": ["r²SCAN relaxation in our DFT code, 2 runs (270 atoms): 64 to 336 s each on 16 vCPUs (AMD EPYC, AMD EPYC 9755).", "search of the defect's forms with the learned potential PET-MAD, 2 runs (270 atoms): 179 to 311 s each on 16 vCPUs (AMD EPYC, Intel Xeon).", "r²SCAN single point with a search for lower states in our DFT code (270 atoms): 129 s on 16 vCPUs (AMD EPYC).", "r²SCAN rough single points on the proposed forms in our DFT code, 2 runs (270 atoms): 113 to 146 s each on 16 vCPUs (AMD EPYC 9755, Intel Xeon 6975P-C).", "r²SCAN relaxation in our DFT code, 21 runs (270 atoms): 15 to 43 s each on one H100.", "relaxations with a learned potential, and not DFT, 6 runs (270 atoms): 9 to 19 s each on one shared H100.", "r²SCAN single point with a search for lower states in our DFT code, 6 runs (270 atoms): 15 to 29 s each on one H100.", "HSE06 relaxation in our DFT code, 2 runs (270 to 540 atoms): 25 to 32 s each on one H200.", "HSE06 single point with a search for lower states in our DFT code (270 atoms): 598 s on 32 vCPUs (AMD EPYC).", "HSE06 relaxation in our DFT code, 8 runs (270 to 540 atoms): 21 to 121 s each on one H100.", "HSE06 single point with a search for lower states in our DFT code, 6 runs (270 atoms): 39 to 91 s each on one H100.", "HISS single point with a search for lower states in our DFT code, 3 runs (270 atoms): 59 to 125 s each on one H100.", "HISS single point with a search for lower states in our DFT code (270 atoms): 909 s on 32 vCPUs (Intel Xeon).", "TASK single point with a search for lower states in our DFT code, 3 runs (270 atoms): 15 to 33 s each on one H100.", "TASK single point with a search for lower states in our DFT code (270 atoms): 136 s on 16 vCPUs (AMD EPYC)."]}